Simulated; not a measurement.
{"formula": "PbBi2S4", "space_group": "Pnma", "property": "the elastic constants, and the bulk, shear and Young's moduli", "method": {"name": "small strains, starting from the crystal as relaxed in optB86b-vdW", "program": "VASP 6.6.1", "run_in": "optB86b-vdW", "as_run": ["VASP strained the relaxed crystal, in optB86b-vdW."], "in_general": "The cell is strained slightly along each independent direction, its atoms are relaxed, and the elastic constants are read from the stresses, in the ground state's own method and magnetic order. The moduli are Hill's means for a dense polycrystal at 0 K. They say how a perfect crystal gives at first, and nothing of when it yields or breaks. Our DFT code, VASP or ABINIT gives the forces and stresses, and our own scripts fit the constants to them. Outside our DFT code they also relax the atoms, and they correct VASP's stress for its cutoff."}, "notes": ["VASP strained the relaxed crystal, in optB86b-vdW."], "structure": {"cell": {"a": 11.728, "b": 4.087, "c": 14.583}, "sites": [["Pb", "4c", 0.2494, 0.25, 0.1529], ["Bi", "4c", 0.0657, 0.25, 0.8913], ["Bi", "4c", 0.1044, 0.25, 0.4038], ["S", "4c", 0.0167, 0.25, 0.2143], ["S", "4c", 0.0542, 0.25, 0.5919], ["S", "4c", 0.2631, 0.25, 0.8002], ["S", "4c", 0.3347, 0.25, 0.5126]], "relaxed_in": "optB86b-vdW", "starting_structure": "a measured one from the Crystallography Open Database"}, "values": {"bulk_modulus_in_GPa": 53, "shear_modulus_in_GPa": 27, "Young's_modulus_in_GPa": 69}, "notes_on_the_results": {"notes": ["Elastic constants in GPa (atoms relaxed under strains of about 1%, x along a and y in the plane of a and b): C₁₁ = 78.6, C₁₂ = 35.7, C₁₃ = 31.0, C₂₂ = 92.2, C₂₃ = 44.9, C₃₃ = 86.9, C₄₄ = 37.6, C₅₅ = 24.2, C₆₆ = 25.5.", "A polycrystal, by Hill's mean: bulk modulus 53.0 GPa, shear modulus 26.7 GPa, Young's modulus 68.7 GPa, Poisson's ratio 0.28."]}, "run_times": {"this_calculation": ["The learned potential PET-OMat, finite-difference Hessian to precondition DFT's relaxation, 7 runs (28 atoms): 11 to 13 s each on 4 vCPUs (Intel Xeon), summing to 85 s.", "VASP, optB86b-vdW relaxation in a fixed cell for the elastic constants, 7 runs (28 atoms, 32 k-points): from 6.9 min (2 steps) to 16 min (4 steps) on 32 vCPUs (AMD EPYC), summing to 81 min.", "Together these used 43 vCPU-hours."]}}